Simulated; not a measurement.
{"formula": "CaMg2Rh", "space_group": "Pnma", "property": "surface energy and work function", "of": {"face": "(0 1 0)", "termination": "Mg, with CaRh at 1.51 Å beneath it as cut"}, "method": {"name": "r²SCAN on a slab", "program": "dft", "known_error": "In our r²SCAN tests, work functions were 0.2 eV too low on average and up to 0.7 (37 faces of 16 crystals), and five elements' mean surface energies within 21% of measurement; compounds' are untested."}, "notes": ["The surface stress is rough: in our test on one face of a metal, it went from 0.8 to 1.9 N/m with the mesh and the thickness.", "The cut breaks 18.0 Ca–Mg (3.34 to 3.37 Å), 13.5 Mg–Mg (2.99 to 3.26 Å) and 9.0 Mg–Rh (2.74 Å) bonds per nm², for the two new faces together.", "The slab is bare and stoichiometric. A learned potential (PET-OMat) chose its cut and starting positions, from which r²SCAN relaxed it. A reconstruction may have been missed, and no other thickness was tried."], "structure": {"cell": {"a": 7.838, "b": 7.835, "c": 5.68}, "sites": [["Ca", "4c", 0.0343, 0.25, 0.0973], ["Mg", "8d", 0.1652, 0.0578, 0.6043], ["Rh", "4c", 0.3728, 0.25, 0.8809]], "relaxed_in": "r²SCAN", "starting_structure": "a calculated one from the Materials Cloud three-dimensional crystals database, as copied in the data set Massive Atomic Diversity", "slab": {"atoms": 32, "thickness_A": 15.7, "surface_cell": {"a": 5.68, "b": 7.84, "gamma": 90.0}}}, "values": {"surface_energy_J_per_m2": 0.85, "work_function_eV": 3.26, "tensile_surface_stress_averaged_over_directions_N_per_m": 1.1, "outer_atoms_move_out_from_slab_middle_A": {"Mg": -0.05}}, "ground_state": {"method": "r²SCAN", "program": "dft", "energy_above_hull_meV_per_atom": 0, "magnetic_order": "none"}, "run_times": {"this_property": ["The learned potential PET-OMat, first guess at the structure, which DFT may not use (16 atoms): 10 s on 4 vCPUs (AMD EPYC).", "The learned potential PET-OMat, screening and relaxations of candidate slabs, 3 runs (at most 112 atoms): from 64 s (1 face) to 4.1 min (13 faces) on 16 vCPUs (AMD EPYC), summing to 6.7 min.", "r²SCAN relaxation in a fixed cell, 4 runs (cell with vacuum): from 28 s (32 atoms, 35 k-points, 3 steps) to 69 s (32 atoms, 35 k-points, 4 steps) on 16 vCPUs (AMD EPYC), summing to 3.2 min.", "r²SCAN single point, 7 runs: from 20 s (16 atoms, 630 k-points) to 97 s (32 atoms, 70 k-points, cell with vacuum) on 16 vCPUs (AMD EPYC), summing to 5.6 min.", "Together these used 4.2 vCPU-hours.", "These runs were for 4 cuts of its faces together."]}}